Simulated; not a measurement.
{"formula": "SrLa5Sb6", "space_group": "C2/m", "property": "plasma frequency and Fermi velocity", "method": {"name": "r²SCAN+rVV10", "program": "The DFT code and BoltzTraP2 26.3.1", "known_error": "In our tests on 28 metals, its plasma frequencies missed the measured ones by 13% in the median and were mostly too high, most of all in the magnets Fe and FeSn, at 1.7 and 2.6 times the measured."}, "notes": ["BoltzTraP2 interpolated the bands from 433 irreducible k-points. The sums over the Fermi surface are at 300 K, without spin–orbit coupling. The plasma frequency is Drude's, unscreened. All electrons are taken to have one mean free path λ, which isn't calculated. Correlations that make electrons heavier are left out."], "structure": {"cell": {"a": 8.03, "b": 13.907, "c": 8.025, "beta": 109.47}, "sites": [["Sr", "2a", 0, 0, 0], ["La", "2d", 0, 0.5, 0.5], ["La", "4g", 0, 0.3328, 0], ["La", "4h", 0, 0.1647, 0.5], ["Sb", "4i", 0.2558, 0, 0.7474], ["Sb", "8j", 0.2453, 0.33, 0.7466]], "relaxed_in": "r²SCAN+rVV10", "starting_structure": "a calculated one from the Alexandria database"}, "values": {"plasma_frequency_eV": 2.33, "rms_fermi_velocity_1e5_m_per_s": 4.15, "resistivity_times_mean_free_path_1e-16_ohm_m2": 41.4, "lowest_plasma_frequency_eV": 2.29, "highest_plasma_frequency_eV": 2.37, "resistivity_times_mean_free_path_along_best_axis_1e-16_ohm_m2": 39.7, "resistivity_times_mean_free_path_along_worst_axis_1e-16_ohm_m2": 42.5}, "ground_state": {"method": "r²SCAN+rVV10", "program": "dft", "energy_above_hull_meV_per_atom": 38, "magnetic_order": "none"}, "notes_on_the_results": {"notes": ["The plasma frequency is 2.37 eV at 14° from [10−1], 2.32 along b and 2.29 at 14° from [101], with a root mean square of 2.33. On their own k-mesh, these sums have 0.42 states per eV and atom at the Fermi level.", "The resistivity times λ is 39.7 × 10⁻¹⁶ Ω m² at 15° from [10−1], 42.3 at 15° from [101] and 42.5 along b, with a harmonic mean of 41.4."]}, "run_times": {"this_property": ["r²SCAN+rVV10 single point with band energies, 5 runs (12 atoms, 5×5×5 k-mesh): from 18 s (bands at 63 k-points) to 41 s (bands at 433 k-points) on 16 vCPUs (AMD EPYC), summing to 2.6 min.", "BoltzTraP2, band interpolation and Boltzmann transport, 3 runs (12 atoms, 6 bands): from 2 s (63 irreducible k-points) to 3 s (433 irreducible k-points) on 4 vCPUs (Intel Xeon), summing to 7 s.", "Together these used 42 vCPU-minutes."]}}